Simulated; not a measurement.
{"formula": "Nb4Pt5Sn5", "space_group": "I-4", "property": "orbital make-up of the electronic states", "method": {"name": "r²SCAN, with Löwdin's projections of the states", "program": "our DFT code", "known_error": "In our tests on 61 crystals, our DFT code and VASP agreed within 0.05 eV on a centre and 1 point on a share nine times in ten, but another choice of orbitals often changes a share by 10 to 60% of itself, and typically moves a centre by 0.1 eV, or by 0.3 for an early metal's d and 0.7 for a metal's p."}, "notes": ["Our DFT code projects the states on free atoms' orbitals, made orthogonal by Löwdin's method, and our own script averages over energy, so counts and shares are approximate.", "A shell's centre is the mean energy of the middle 80% of its filled states, over all its element's atoms, and its marks are the means around their 10% and 90% points. Its count includes its share of the bonds, so a formally empty shell has one too.", "Energies are from the valence-band top, and states are counted down to −12 eV, or −17 for Nb 4d, Sn 5s and Sn 5p. A shell may have gaps between its marks, so its centre is a mean and needn't be a level. Weight in a distant band can pull a mark far out, and the centre too.", "The shares of the highest filled and the lowest empty state are means over any states that are degenerate with them. Those within 0.3 eV can differ, since a flatter band nearby can outweigh that state.", "The rest of the states lies in shells that aren't named, such as most elements' outer s, or in no orbital, as between the atoms. Most metals' empty p shells aren't projected on, so their neighbours' counts and shares take in part of that weight.", "These states are calculated without spin–orbit coupling, which would split Pt 5d and Sn 5p.", "The remaining notes are on the crystal's structure and ground state.", "In an intermetallic compound, boride, carbide or silicide of a transition metal, the gap in r²SCAN can be too wide as well as too narrow."], "structure": {"cell": {"a": 9.83, "c": 6.246}, "sites": [["Nb", "8g", 0.0985, 0.199, 0.2532], ["Pt", "2a", 0, 0, 0], ["Pt", "8g", 0.108, 0.7147, 0.4749], ["Sn", "2c", 0, 0.5, 0.25], ["Sn", "8g", 0.0873, 0.2204, 0.7589]], "relaxed_in": "r²SCAN", "starting_structure": "a calculated one from the Open Quantum Materials Database"}, "values": {"filled_shells": {"Nb 4d": {"electrons_per_atom": 4.1, "centre_eV": -2.29, "lower_mark_eV": -5.5, "upper_mark_eV": -0.4}, "Pt 5d": {"electrons_per_atom": 8.8, "centre_eV": -3.99, "lower_mark_eV": -5.2, "upper_mark_eV": -2.4}, "Sn 5s": {"electrons_per_atom": 1.4, "centre_eV": -7.4, "lower_mark_eV": -9.0, "upper_mark_eV": -2.5}, "Sn 5p": {"electrons_per_atom": 2.8, "centre_eV": -2.68, "lower_mark_eV": -5.4, "upper_mark_eV": -0.4}}, "shares_within_0.3_eV_of_the_valence_band_top_percent": {"Nb 4d": 47, "Sn 5p": 32, "Pt 5d": 13, "Sn 5s": 1, "the rest": 6}, "shares_within_0.3_eV_of_the_conduction_band_bottom_percent": {"Nb 4d": 81, "Pt 5d": 7, "Sn 5p": 7, "Sn 5s": 2, "the rest": 3}, "shares_of_the_highest_filled_state_percent": {"Nb 4d": 59, "Sn 5p": 22, "Pt 5d": 11, "Sn 5s": 1, "the rest": 7}, "shares_of_the_lowest_empty_state_percent": {"Nb 4d": 88, "Pt 5d": 3, "Sn 5s": 3, "Sn 5p": 3, "the rest": 2}}, "ground_state": {"method": "r²SCAN", "program": "our DFT code", "energy_above_hull_meV_per_atom": 0, "magnetic_order": "none"}, "run_times": {"this_property": ["Our DFT code, r²SCAN single point with density of states (14 atoms, 6×6×6 k-mesh, 11×11×11 k-mesh for the density of states): 1.9 min on 16 vCPUs (AMD EPYC)."]}}